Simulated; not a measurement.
{"formula": "Dy2S3", "space_group": "Pnma", "property": "the gap's shift by zero-point motion and by warming, and its slope", "method": {"name": "the gap with temperature, starting from the crystal as relaxed in r²SCAN", "program": "VASP 6.6.1; our DFT code; the learned potential PET-OMat", "settings": {"functional": "r2SCAN"}, "run_in": "r²SCAN", "in_general": "Second-order perturbation theory (Allen, Heine and Cardona, non-adiabatic) shifts the ground state's band edges by PBEsol's or r²SCAN's harmonic phonons, corrected for long polar waves. Thermal expansion comes from a learned potential, which relaxes the crystal itself, and its effect from the ground state's method. Anharmonicity, spin–orbit coupling and excitons are omitted. PBE's zero-point shifts mostly lie within 25% of measured ones (Miglio and others, 2020), and slopes are usually too gentle. A run that names no functional takes r²SCAN where the tool allows that for the crystal, and otherwise PBEsol. In our tests on 15 crystals, r²SCAN's zero-point shifts were 40% over measured ones at the median. PBEsol's shifts are ABINIT's or Quantum ESPRESSO 7.5's, with our own pseudopotentials. r²SCAN's are VASP's, from displaced supercells. Our scripts join the sums and work out α, the expansion, supercells' force constants and, outside ABINIT, the longest waves.", "caveats": ["Its expansion is a learned potential's. Such potentials' expansions are typically 10 to 20% off measurement, and they often err on which axis expands more.", "Our PAW files hold the 4f electrons of Dy in the core, as those of a trivalent ion, so its 4f moments and levels are left out unless a method treats that shell by name."]}, "structure": {"cell": {"a": 7.303, "b": 3.876, "c": 15.158}, "sites": [["Dy", "4c", 0.1392, 0.25, 0.2049], ["Dy", "4c", 0.2661, 0.25, 0.9575], ["S", "4c", 0.0105, 0.25, 0.3927], ["S", "4c", 0.1521, 0.25, 0.7816], ["S", "4c", 0.377, 0.25, 0.5679]], "relaxed_in": "r²SCAN", "starting_structure": "a measured one from the Crystallography Open Database"}, "values": {"zero-point_shift_of_the_gap_with_r²SCAN's_phonons_in_meV": null, "shift_of_the_gap_at_300_K_from_the_static_crystal's_with_r²SCAN's_phonons_in_meV": null, "change_of_the_gap_with_temperature_near_300_K_with_r²SCAN's_phonons_in_meV/K": null, "change_of_the_gap_with_temperature_near_300_K_at_a_fixed_lattice_with_r²SCAN's_phonons_in_meV/K": -0.319, "zero-point_shift_of_the_gap_at_a_fixed_lattice_with_r²SCAN's_phonons_in_meV": -104, "shift_of_the_gap_at_300_K_at_a_fixed_lattice_with_r²SCAN's_phonons_in_meV": -162, "band_gap_at_300_K_with_r²SCAN's_phonons_in_eV": null, "Fröhlich_coupling_α_of_the_more_strongly_coupled_carrier_with_r²SCAN's_phonons": 1.7}, "notes_on_the_results": {"notes": ["The gap with temperature, by the non-adiabatic theory of Allen, Heine and Cardona in VASP, with r²SCAN's electrons and harmonic phonons in the ground state's own cell. Between the ground state's band edges this calculation has a gap of 1.06 eV.", "At a fixed lattice, zero-point motion moves the valence edge (at a point near k = (0.4, 0, 0)) by +75 meV and the conduction edge (at Γ) by −29, and so the gap by −104. At 300 K these are +122, −40 and −162 meV.", "For comparison, the long-range field of polar phonons alone would bind a hole by 59 meV (α = 1.7, with ⟨√m⟩² = 0.99 electron masses), and an electron by 36 meV (α = 1, with ⟨√m⟩² = 0.38 electron masses). That is Fröhlich's αħω, with ε∞ = 7.2, ε₀ = 19.1 and a mean polar phonon of 35 meV. The Born charges and ε∞ are by perturbation theory in our DFT code, with r²SCAN.", "The phonons' mean energy is 23 meV. The atoms' root mean square displacements along one axis at 0 and 300 K are, in pm: S 5.0 and 8.3; Dy 3.4 and 8.2.", "The thermal expansion is by the quasi-harmonic approximation to first order, in the learned potential PET-OMat, on a structure that the potential relaxed and DFT didn't. Put on the ground state's own cell, it changes the volume by +0.52% at 0 K and +1.41% at 300 K, by which temperature it has changed a by +0.72%, b by +0.35% and c by +0.33%. In r²SCAN that moves the gap by +11 and +26 meV, with a slope of +0.078 meV/K near 300 K. Such potentials' expansions are typically 10 to 20% off measurement, and they often err on which axis expands more. No other learned potential that this tool uses knows all its elements, to check that by.", "At a fixed lattice, the gap changes by −0.319 meV/K near 300 K. With the expansion's +11 and +26 meV, its shifts at 0 and 300 K would be −93 and −135 meV, with a slope of −0.241 meV/K, but those totals count as no value.", "The phonons were calculated in one supercell, of 80 atoms and with one wave vector for its electrons, and interpolated to a mesh of 10×20×6, with a correction for longer polar waves. Halving that mesh moves the shifts at 0 and 300 K by 19 and 7 meV, and the slope by 0.07 meV/K. Another valley lies close to the valence edge, and may shift differently. The sum's broadening, of 20 meV, makes the polar phonons' part of the slope a tenth or two too steep."]}, "run_times": {"this_calculation": ["Our DFT code, r²SCAN single point, 5 runs (20 atoms): from 27 s (48 k-points) to 68 s (96 k-points) on 4 vCPUs (Intel Xeon), summing to 4.9 min.", "Our DFT code, r²SCAN DFPT permittivity and Born charges with their ground state (20 atoms, 48 k-points, 384-point k-mesh for the field's response in a reduced basis): 3.3 min on 16 vCPUs (AMD EPYC).", "The learned potential PET-OMat, relaxation, and quasi-harmonic phonons in supercells (20-atom unit cell): 4.0 min on 4 vCPUs (AMD EPYC).", "Our DFT code, r²SCAN single point with band energies, 4 runs (20 atoms, 24 k-points): from 6 s to 8 s (both of those: bands at 35 k-points) on 16 vCPUs (AMD EPYC), summing to 28 s.", "Our DFT code, r²SCAN single point with band energies, 2 runs (20 atoms, 24 k-points, bands at 4 k-points): 24 to 26 s each on 4 vCPUs (Intel Xeon)."]}}